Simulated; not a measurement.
{"material": "amorphous Si₂₃Ga₈Te₆₉", "family": "selector and phase-change alloys", "design": {"base": "Te", "second": "Si", "second_percent": 23, "third": "Ga", "third_percent": 8, "fourth": null, "fourth_percent": 0}, "nominal_atomic_percent": {"Ga": 8.0, "Si": 23.0, "Te": 69.0}, "method": "A learned potential (a NEP) cooled 6 melts of about 100 atoms (starting temperature 1200 K) at 0.7 K/ps, under 0.3 GPa, and another, PET-MAD, annealed them. r²SCAN+rVV10 then relaxed each glass's atoms and volume at 0 K. The melts were cooled under a load, which was chosen to bring six trial glasses near their measured densities. So fast a quench leaves more disorder than a real glass has, and the composition may really crystallise or unmix. VASP then calculated the cells in r²SCAN+rVV10 at one k-point, without spin. A cell counts as relaxed if no force is over 0.15 eV/Å. A learned potential proposes how the ions follow a strain or a field, and directions in which it slides are pinned. That can leave one cell's modulus a fifth too high. The moduli are Voigt's averages, an upper bound. Neighbours are counted within 0.4 Å of the sum of their covalent radii but not across four-membered rings, and their means are over the atoms. The mean bond length averages each kind of bond's median. The formation energy is from the elements' crystals and molecules, whose runs had their own cutoff and k-meshes, with no correction. The electrons' responses are plain r²SCAN's. The spectrum is of independent electrons on a finer mesh, with the empty bands raised by HSE06's shift. Tauc's line is fitted where α is 100,000 to 400,000 per cm. The index is at 1550 nm, from that spectrum alone. The index leaves out the defects' absorption, below the Tauc gap or under 0.25 eV in r²SCAN. A nearly gapless cell's index can be a fifth from the others'.", "check_against_measurements": {"summary": "Against measurements on chalcogenide films and glasses, this method's mean error, and its root-mean-square error in a change, were: density 3% low and 4% (32 cases, and 1 with no value); Young's modulus 14% low and 20% (32 cases); index 7% high and 11% (18 cases); dielectric constant κ 4% high and 24% (8 cases, and 2 with no value); Tauc gap 22% low and 29% (27 cases). Over amorphous materials of all sorts, they were 1% high and 2% for 50 bond lengths, and 1% high and 13% for 53 coordination numbers. Between like materials the Tauc gap did no better than predicting no change. There were too few cases to judge dielectric constant κ. No formation energy or thermal conductivity was compared.", "properties": {"density": {"bar": "met", "least_change_taken_as_resolved": "10%"}, "Young's modulus": {"bar": "missed, with an error in a change of 20%, against a bar of 13% and 44% for predicting no change", "least_change_taken_as_resolved": "22%"}, "refractive index": {"bar": "missed, with an error in a change of 11%, against a bar of 3.5% and 22% for predicting no change", "least_change_taken_as_resolved": "13%"}, "mean bond length": {"bar": "missed, with an error in a change of 2.7% among films, against a bar of 2% and 22% for predicting no change", "least_change_taken_as_resolved": "4%"}, "mean coordination number": {"bar": "missed, with an error in a change of 13% (15% among films), against a bar of 10% and 69% for predicting no change", "least_change_taken_as_resolved": "17%"}}, "failed": {"Tauc gap, between like materials": "an error in a change of 29%, against a bar of 9% and 24% for predicting no change"}}, "remarks": ["Tauc's line is fitted to the cells' mean r²SCAN spectrum of independent electrons, raised by that much, where α is 100,000 to 400,000 cm⁻¹."], "density_g_per_cm3": {"mean": 4.712, "standard_error": 0.027, "cells": 6}, "youngs_modulus_gpa": {"mean": 19.119, "standard_error": 0.797, "cells": 6}, "refractive_index": {"mean": 3.159, "standard_error": 0.045, "cells": 4}, "static_dielectric_constant": {"mean": 14.25, "standard_error": 0.771, "cells": 3}, "tauc_gap_ev": {"mean": 1.034, "standard_error": 0.021, "cells": 4}, "mean_coordination": {"mean": 2.73, "standard_error": 0.013, "cells": 6}, "mean_bond_length_angstrom": {"mean": 2.591, "standard_error": 0.004, "cells": 6}, "formation_energy_ev_per_atom": {"mean": -0.034, "standard_error": 0.003, "cells": 6}, "reuss_lower_bound_on_youngs_modulus_gpa": 16.799, "neighbours": {"Ga": {"Si": {"number": 0.062, "median_distance_angstrom": 2.41}, "Te": {"number": 3.938, "median_distance_angstrom": 2.638}}, "Si": {"Ga": {"number": 0.022, "median_distance_angstrom": 2.41}, "Si": {"number": 0.478, "median_distance_angstrom": 2.353}, "Te": {"number": 3.5, "median_distance_angstrom": 2.533}}, "Te": {"Ga": {"number": 0.457, "median_distance_angstrom": 2.638}, "Si": {"number": 1.167, "median_distance_angstrom": 2.533}, "Te": {"number": 0.536, "median_distance_angstrom": 2.839}}}, "spectrum": {"note": "Near and below the gap it includes the defect states that so fast a quench leaves.", "photon_energy_ev": [0.5, 1.0, 1.5, 2.0, 2.5, 3.0, 3.5, 4.0], "epsilon_2": [2.917, 0.946, 2.033, 6.031, 8.156, 9.08, 8.881, 9.067]}, "notes_on_the_results": {"remarks": ["Cell 3 gave no response to a field. Its gap in r²SCAN is under 0.25 eV, which is too narrow for a finite field.", "HSE06's highest filled and lowest empty levels at Γ, which may be a defect's, lie 0.99, 1.22, 0.17, 0.66 eV apart in the cells. It puts the six levels on each side of the gap 0.39 eV further apart, on average, than r²SCAN does.", "The cells' own indices are 3.155, 3.067, 3.129, 3.280, and those cells' mean density is 4.691 g/cm³."]}, "run_times": ["melt and quench on a learned NEP in LAMMPS, and an anneal on PET-MAD-S 1.6, 6 runs (100 atoms): 1,196 to 1,543 s each on 4 vCPUs (AMD EPYC).", "r²SCAN+rVV10 relaxation in VASP, 6 runs (100 atoms): 792 to 2,487 s each on 16 vCPUs (AMD EPYC, Intel Xeon).", "r²SCAN response to a field in VASP, 3 runs (100 atoms): 2,881 to 4,164 s each on 16 vCPUs (AMD EPYC).", "r²SCAN+rVV10 force constants in VASP, 3 runs (100 atoms): 898 to 2,870 s each on 16 vCPUs (AMD EPYC, Intel Xeon).", "r²SCAN+rVV10 elastic constants in VASP, 6 runs (100 atoms): 800 to 1,750 s each on 16 vCPUs (AMD EPYC, Intel Xeon).", "HSE06 levels in VASP, 4 runs (100 atoms): 238 to 302 s each on 16 vCPUs (AMD EPYC).", "r²SCAN optical spectrum in VASP, 4 runs (100 atoms): 557 to 1,440 s each on 16 vCPUs (AMD EPYC).", "r²SCAN response to a field in VASP, with no result: 167 s on 16 vCPUs (AMD EPYC)."]}